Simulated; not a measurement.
{"formula": "ZnFeSnO4", "space_group": "P4_122", "property": "band gap and magnetic moments under pressure", "method": {"name": "r²SCAN+U (U = 2.5 eV on Fe), from cells of slightly less and more volume with the shape and atoms relaxed, at 0 K", "program": "dft", "known_error": "In our tests of r²SCAN on nine mostly stiff crystals without moments, the gap's dE/d ln V was on average 1.0 eV from the measured one and its dE/dP 7 meV per GPa, though a soft crystal's error per GPa can be many times that, and those tests say nothing of a magnet's slopes."}, "notes": ["The slopes leave out spin–orbit coupling, which can change them.", "The remaining notes are on the crystal's structure and ground state.", "In our tests on oxides, the gap in r²SCAN with a U missed measured ones by 0.5 eV on average, and was about as often too wide as too narrow.", "r²SCAN+U can choose the wrong magnetic order, or give one to a crystal that really has none."], "caution": "The crystal's structure or ground state is in some doubt; see the notes after the results.", "values": {"gap_slope_with_pressure_meV_per_GPa": 20.1, "gap_slope_with_log_volume_eV": -3.25, "least_direct_gap_slope_with_log_volume_eV": -3.26, "log_moment_slope_with_log_volume": 0.07, "hydrostatic_bulk_modulus_GPa": 161}, "structure": {"cell": {"a": 6.199, "c": 8.56}, "sites": [["Zn", "4c", 0.256, 0.256, 0.375], ["Fe", "4a", 0, 0.2301, 0], ["Sn", "4b", 0.5, 0.234, 0], ["O", "8d", 0.0082, 0.2598, 0.7544], ["O", "8d", 0.2605, 0.4761, 0.9912]], "relaxed_in": "r²SCAN+U (U = 2.5 eV on Fe)", "starting_structure": "a calculated one from the Open Quantum Materials Database"}, "ground_state": {"method": "r²SCAN+U", "program": "dft", "energy_above_hull_meV_per_atom": 0, "band_gap_eV": 0.65, "band_gap_with_spin_orbit_eV": 0.65, "magnetic_order": "antiferromagnetic"}, "notes_on_the_results": {"notes": ["With 2% less and more volume (steps of 0.02 in ln V), and the shape and atoms relaxed, in the same magnetic order, the pressure changes by +3.37 and −3.08 GPa, which is a bulk modulus of 161 GPa. Each 1% of volume changes a by 0.33% and c by 0.35%.", "The r²SCAN+U gap changes by +67 meV when squeezed and by −63 meV when stretched, so dE/d ln V is −3.25 eV and dE/dP is 20.1 meV per GPa.", "The gap stays direct, so the least direct gap has nearly the same slope.", "The integral of the spin density's size, which is 0.56 μB per atom, changes by −0.15% when squeezed and by +0.14% when stretched, so d ln m/d ln V is 0.07.", "The remaining notes are on the crystal's structure and ground state.", "The lowest calculated mixture of competing phases rests on the fitted energy of Fe, with which that metal's compounds are usually off by 0.1 eV for each of its atoms, and seldom by over 0.3. Alloys and other metal-rich compounds of Fe are left out in r²SCAN+U, and one of them might lower the mixture."]}, "run_times": {"this_property": ["r²SCAN+U relaxation in a fixed cell, 5 runs (56 atoms, 54 k-points, spin-polarised): from 61 s (2 steps) to 2.2 min (4 steps) on 16 vCPUs (AMD EPYC), summing to 7.5 min.", "r²SCAN+U single point with band energies, 3 runs (56 atoms, 54 k-points, bands at 27 k-points, spin-polarised): 53 to 76 s each on 16 vCPUs (AMD EPYC), summing to 3.4 min.", "Together these used 2.9 vCPU-hours."]}}